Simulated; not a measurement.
{"formula": "La2CuScTe5", "space_group": "Cmc2_1", "property": "relaxed structure and formation energy", "method": {"name": "r²SCAN+rVV10", "program": "dft"}, "notes": ["A learned potential took the relaxation's first steps, and DFT finished it. No distortion of lower symmetry was looked for, except any that an order of spins or orbitals brings, so the crystal may be unstable against one.", "The values with spin–orbit coupling rest on a further run, with no atom moved. All the others leave it out.", "The hull is built from a list of measured and predicted phases of these elements, in the same method. Most of those were relaxed by a learned potential and then loosely by DFT, which in a few left the potential's cell as it was.", "In our tests the cohesive energies of 22 transition metals missed by 0.4 eV per atom on average, and a compound carries its elements' errors in proportion.", "A label such as La1 counts that element's sites, in the structure's order.", "Our list of phases has no other structure of this formula, so none was compared.", "r²SCAN+rVV10 puts Cu's and Ag's filled d levels too high, so such a compound's gap is typically 0.6 to 1.1 eV too narrow, and can close."], "caution": "Some of these results are doubtful; see the notes after them.", "structure": {"cell": {"a": 4.311, "b": 18.846, "c": 12.849}, "sites": [["La", "4a", 0, 0.1113, 0], ["La", "4a", 0, 0.1251, 0.3807], ["Cu", "4a", 0, 0.4266, 0.2355], ["Sc", "4a", 0, 0.1895, 0.678], ["Te", "4a", 0, 0.0445, 0.6333], ["Te", "4a", 0, 0.288, 0.0255], ["Te", "4a", 0, 0.3064, 0.3366], ["Te", "4a", 0, 0.3497, 0.6874], ["Te", "4a", 0, 0.5, 0.4057]], "relaxed_in": "r²SCAN+rVV10", "before_relaxation": {"source": "a calculated one from the Alexandria database", "space_group": "Cmc2_1", "cell": {"a": 4.327, "b": 18.993, "c": 12.896}, "sites": [["La", "4a", 0, 0.1113, 0], ["La", "4a", 0, 0.1252, 0.3811], ["Cu", "4a", 0, 0.4253, 0.2342], ["Sc", "4a", 0, 0.189, 0.6782], ["Te", "4a", 0, 0.0448, 0.6303], ["Te", "4a", 0, 0.2875, 0.0251], ["Te", "4a", 0, 0.306, 0.3383], ["Te", "4a", 0, 0.3491, 0.6876], ["Te", "4a", 0, 0.4998, 0.4053]]}}, "values": {"formation_energy_eV_per_atom": -1.474, "energy_above_hull_meV_per_atom": 2, "cohesive_energy_eV_per_atom": 4.73, "band_gap_eV": 0.3, "gap_is_direct": true, "least_direct_gap_eV": 0.3, "density_g_per_cm3": 6.52, "volume_Å3_per_atom": 29.0, "magnetic_order": "none", "formation_energy_with_spin_orbit_eV_per_atom": -1.467, "band_gap_with_spin_orbit_eV": 0.21, "least_direct_gap_with_spin_orbit_eV": 0.21, "dimensions_of_bonding": 3, "is_polar": true, "nearest_neighbours_Å": {"Cu–Te": 2.58, "Sc–Te": 2.79, "La–Te": 3.21}, "neighbours": {"La1 and La2": "8 Te at 3.21 to 3.58 Å", "Cu": "4 Te (2 at 2.58, 1 at 2.59 and 1 at 2.61 Å) and 2 Sc at 3.16 Å [CuTe₄, with angles of 92, 108, 113 and 116°]", "Sc": "6 Te at 2.79 to 3.02 Å and 2 Cu at 3.16 Å [ScTe₆ octahedron, angles 83 to 100°]", "Te1": "2 Cu at 2.58 Å, 1 Sc at 2.79 Å and 2 La at 3.40 and 3.58 Å", "Te2": "2 Sc at 2.94 Å (94° apart) and 3 La (2 at 3.28 and 1 at 3.35 Å)", "Te3": "1 Cu at 2.61 Å, 2 Sc at 2.97 Å and 3 La (2 at 3.39 and 1 at 3.46 Å)", "Te4": "1 Sc at 3.02 Å and 4 La (2 at 3.31 and 2 at 3.32 Å)", "Te5": "1 Cu at 2.59 Å and 4 La (2 at 3.21 and 2 at 3.24 Å)"}, "lowest_mixture_of_other_formulas": [{"formula": "La3ScTe6", "space_group": "Pnnm", "share_of_atoms": 0.37, "formation_energy_eV_per_atom": -1.788, "structure_is_by_analogy": true}, {"formula": "LaTe2", "space_group": "P4bm", "share_of_atoms": 0.333, "formation_energy_eV_per_atom": -1.642, "structure_is_from": "the Materials Project"}, {"formula": "Sc2Te3", "space_group": "Fddd", "share_of_atoms": 0.185, "formation_energy_eV_per_atom": -1.442, "structure_is_from": "the Materials Project"}, {"formula": "Cu", "share_of_atoms": 0.111}], "energy_above_that_mixture_meV_per_atom": 2}, "notes_on_the_results": {"notes": ["With a gap as narrow as this crystal's, r²SCAN+rVV10 can put the wrong valley lowest, as it does in Ge.", "Through its 8 Te, La1 shares faces with 3 La, edges with 3 La, 2 Cu and 3 Sc, and corners with 4 La, 2 Cu and 3 Sc. Through its 8 Te, La2 shares faces with 3 La and 1 Sc, edges with 3 La and 2 Sc, and corners with 4 La, 5 Cu and 2 Sc. Through its 4 Te, Cu shares edges with 2 La and 2 Sc, and corners with 7 La and 2 Cu (Cu–Te–Cu 113°). Through its 6 Te, Sc shares a face with 1 La, edges with 5 La, 2 Cu and 2 Sc, and corners with 5 La.", "The formation energy is relative to double hcp La, fcc Cu, hcp Sc (ferromagnetic in r²SCAN+rVV10, unlike the real metal; the moments lower that metal by about 40 meV per Sc atom) and trigonal Te.", "No moments survive from a start with parallel spins.", "The band gap is direct, at Γ.", "Spin–orbit coupling changes the gap by at most a third, and on average narrows the direct gaps by under a third of the least one, so the bands are taken not to be inverted by it. Its band edges weren't searched for again with spin–orbit coupling, so its gap with that may be too wide."], "on_the_method": {"known_error": "On compounds with a large volume per atom in our tests, it missed measured formation enthalpies by 0.06 eV per atom and volumes by 1.7% on average. Its competing phases and elements may have used any of our builds. Put on one zero, their energies agreed within 0.13 meV per atom in nine of ten, but about one magnetic run in fifty ended in another state."}}, "run_times": {"relaxation_and_ground_state": ["The learned potential PET-MAD, first guess at the structure, which DFT may not use (18 atoms): 15 s on 4 vCPUs (AMD EPYC).", "r²SCAN+rVV10 single point, 4 runs (18 atoms): from 20 s (24 k-points, light settings) to 46 s (20 k-points, spin-polarised) on 4 vCPUs (AMD EPYC), summing to 2.2 min.", "r²SCAN+rVV10 single point (18 atoms, 80 k-points): 13 s on 16 vCPUs (AMD EPYC).", "r²SCAN+rVV10 relaxation (18 atoms, 40 k-points, 6 steps): 30 s on 16 vCPUs (AMD EPYC).", "r²SCAN+rVV10 single point with band energies, 2 runs (18 atoms, 80 k-points): 19 s (bands at 4 k-points) and 38 s (bands at 69 k-points) on 16 vCPUs (AMD EPYC).", "r²SCAN+rVV10+SOC single point with band energies (18 atoms, 24 k-points, bands at 9 k-points): 56 s on 16 vCPUs (AMD EPYC).", "Together these used 51 vCPU-minutes."]}}